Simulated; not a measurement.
{"material": "amorphous C₅₄B₂₆Si₁₁N₉ at 2.165 g/cm³", "nominal_atomic_percent": {"B": 26.0, "C": 54.0, "N": 9.0, "Si": 11.0}, "how_its_cells_were_made": "Learned potentials (NEPs) cooled 6 melts of about 100 atoms (starting temperature 3800 to 4200 K) at 8.4 to 35 K/ps, at the stated density. Of several coolings of each, the amorphous one of lowest energy was annealed by the learned potential PET-MAD. The amorphous ones were 5 from NEP89. VASP, in r²SCAN+rVV10 without spin, then relaxed each glass's atoms at 0 K. Springs hindered gas molecules from forming while it was hot. The density is an input. So fast a quench leaves far more dangling bonds than a real film has, and the composition may really crystallise or unmix.", "remarks": ["Some of these results are doubtful; see the notes after them."], "cell": "Number 1 of 5. One cell's values scatter about the glass's.", "atoms_in_the_cell": {"B": 27, "C": 55, "N": 9, "Si": 11}, "structure": {"method": "A learned potential's quench, last relaxed in r²SCAN+rVV10 by our DFT code.", "cubic_cell_side_angstrom": 10.21, "positions_angstrom": {"B": [[3.73, 9.17, 3.88], [0.82, 8.06, 4.54], [7.8, 1.95, 5.08], [7.67, 1.89, 8.1], [8.22, 6.42, 1.94], [1.87, 7.63, 3.28], [0.17, 5.47, 3.89], [5.06, 0.92, 0.08], [10.02, 0.61, 0.64], [3.67, 0.13, 8.15], [6.85, 8.15, 4.62], [8.74, 1.8, 2.39], [6.98, 4.87, 6.89], [1.55, 3.97, 7.22], [8.39, 7.94, 0.2], [6.64, 2.78, 0.08], [9.2, 1.27, 6.27], [1.07, 0.01, 6.76], [1.24, 3.91, 9.28], [2.36, 4.94, 2.69], [9.35, 4.97, 9.89], [1.01, 1.25, 8.95], [3.18, 5.38, 8.53], [5.86, 4.54, 3.66], [4.93, 2.39, 5.47], [1.42, 6.32, 9.28], [2.55, 2.49, 2.78]], "C": [[4.13, 7.86, 1.79], [6.9, 6.78, 2.62], [5.02, 0.2, 8.95], [6.34, 10.13, 8.16], [1.13, 5.22, 6.4], [3.11, 1.48, 1.91], [6.92, 8.59, 0.31], [9.41, 2.81, 1.37], [7.04, 8.33, 3.14], [9.21, 7.55, 1.46], [4.75, 3.18, 8.14], [7.37, 6.19, 6.22], [1.41, 7.77, 6.03], [1.0, 2.58, 6.87], [2.92, 1.46, 7.99], [5.12, 3.05, 6.86], [3.31, 8.16, 2.89], [8.67, 4.98, 2.03], [0.13, 2.12, 0.63], [6.01, 3.94, 6.16], [9.14, 4.69, 3.33], [10.11, 2.51, 6.06], [3.37, 7.73, 8.07], [8.29, 5.56, 8.92], [8.31, 7.03, 6.82], [5.57, 3.68, 4.85], [3.0, 9.01, 7.58], [1.94, 8.98, 6.66], [6.53, 5.92, 3.78], [1.55, 1.34, 7.43], [9.84, 3.64, 5.27], [7.7, 0.43, 8.77], [0.89, 2.54, 9.76], [7.4, 4.55, 8.37], [1.3, 6.04, 2.99], [1.64, 6.54, 6.68], [3.39, 2.75, 8.31], [4.97, 0.85, 5.31], [3.86, 1.11, 1.0], [4.42, 6.01, 9.29], [7.4, 3.09, 8.96], [8.89, 0.31, 1.74], [4.52, 7.4, 8.74], [0.32, 4.9, 5.33], [2.59, 3.97, 8.4], [9.75, 10.07, 6.67], [8.95, 7.93, 8.97], [8.58, 6.82, 8.22], [8.31, 2.3, 3.76], [7.65, 1.67, 6.47], [9.06, 4.15, 1.01], [9.01, 3.54, 4.1], [4.24, 10.17, 4.68], [6.87, 6.63, 4.95], [2.41, 6.6, 7.93]], "N": [[0.27, 0.11, 9.54], [3.46, 5.11, 1.71], [0.51, 5.16, 9.43], [1.86, 6.99, 0.26], [5.78, 3.9, 0.52], [9.66, 8.48, 4.29], [6.32, 1.45, 0.68], [7.24, 9.18, 5.53], [2.3, 3.63, 3.3]], "Si": [[7.49, 0.22, 0.43], [5.92, 8.09, 1.77], [6.45, 0.23, 6.33], [5.77, 8.66, 9.1], [8.86, 8.65, 5.85], [5.56, 4.55, 9.14], [3.5, 6.53, 0.69], [9.28, 9.69, 8.44], [4.94, 4.28, 1.92], [8.8, 8.88, 2.74], [0.8, 7.18, 1.62]]}}, "density": {"method": "It's an input.", "g_per_cm3": 2.17}, "pressure": {"method": "The static pressure at that density, in r²SCAN+rVV10 by our DFT code.", "known_error": "It was within 1.5 GPa of VASP's in 19 films. It depends on the quench, and isn't a prediction of a deposited film's stress.", "gpa": 2.1}, "thermal_conductivity": {"method": "Calculated by the harmonic theory of Allen and Feldman, in r²SCAN+rVV10 without spin, by our plane-wave PAW DFT code. That relaxed the cell's atoms again at its volume, to 0.003 eV/Å, and found its force constants by perturbation theory, at 500 eV and the k-point (¼, ¼, ¼). They were interpolated to 4×4×4 wavevectors. The long-ranged forces of the Born charges are left out in this cell, where the filled and empty levels at that k-point, which may be a defect's, lie within 0.5 eV, and the levels there are smeared by 0.05 eV. A mode's diffusivity sums its couplings to the others by the heat flux, and we gave that sum's delta function a Gaussian's standard deviation of 2.2 meV, which is four spacings of the lower half of the modes. The modes have Bose–Einstein statistics, and the structure is frozen at every temperature. Anharmonicity, the long free paths of sound waves, any electrons' heat and a film's interfaces are left out.", "known_error": "It failed its check, and can read far too low. For 17 films of silicon nitride, silicon and carbon at room temperature, it gave a median 0.7 of the measured value, and 0.4 to 1.0 for eight in ten. It told them apart no better than one constant does. Hydrogenated silicon came out at a third of the measured value, and a bulk diamond-like carbon at under a tenth. Three carbon films read 0.8 to 1.5 at room temperature, and 0.4 to 0.9 at 100 K.", "cautions": ["Some of these results are doubtful; see the notes after them."], "at_300_k_w_per_m_k": 1.26, "along_x_y_and_z_at_300_k_w_per_m_k": [0.969, 1.53, 1.29], "by_temperature_w_per_m_k": {"100 K": 0.404, "150 K": 0.677, "200 K": 0.915, "250 K": 1.11, "300 K": 1.26, "400 K": 1.48, "500 K": 1.61, "600 K": 1.7}, "notes_on_the_results": {"cautions": ["In this cell, halving or doubling the Gaussian changes the value at 100 K by 12%."]}}, "notes_on_the_results": {"remarks": ["1 of the 6 melts ended with crystallites or stacked layers, and is left out."]}, "run_times": ["r²SCAN+rVV10 relaxation, perturbation theory and Allen–Feldman sums in our DFT code (102 atoms): 385 s on 16 vCPUs (AMD EPYC)."]}